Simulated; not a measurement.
{"formula": "Ca4GaSb", "space_group": "Pnma", "property": "Mössbauer parameters", "of": {"nucleus": "121Sb"}, "method": {"name": "r²SCAN", "program": "dft", "known_error": "In our tests its isomer shifts missed 16 measured ones by 0.5 mm/s on average, and its quadrupole couplings missed 83 measured ones of various elements, three of them Sb's, by 10% in the median."}, "notes": ["The parameters are for atoms at rest. Velocities are for the γ ray of 37.13 keV. The coupling is eQVzz, for the ground level's tabulated quadrupole moment Q of −543 mb (Stone, IAEA, INDC(NDS)-0833, 2021).", "The isomer shift is against InSb, from the density at the nucleus by a straight line that is fitted to the measured shifts of 16 sites. In our tests that line put InSb itself at +0.47 mm/s, and not at zero. How well it ranks similar crystals hasn't been tested.", "Spin–orbit coupling is left out, which can move the gradients at and beside Sb. In our tests it moved some heavy elements' by next to nothing, and Bi's in Bi₂Se₃ by over half."], "caution": "The crystal's structure or ground state is in some doubt; see the notes after the results.", "structure": {"cell": {"a": 8.102, "b": 4.862, "c": 18.623}, "sites": [["Ca", "4c", 0.0118, 0.25, 0.0647], ["Ca", "4c", 0.035, 0.25, 0.7796], ["Ca", "4c", 0.1324, 0.25, 0.354], ["Ca", "4c", 0.1433, 0.25, 0.5576], ["Ga", "4c", 0.2416, 0.25, 0.9341], ["Sb", "4c", 0.2603, 0.25, 0.192]], "relaxed_in": "r²SCAN", "starting_structure": "a guess, made by putting other elements into another crystal's structure, and relaxing or resizing it with learned potentials"}, "values": {"sites": {"Sb": {"isomer_shift_mm_per_s": 1.44, "quadrupole_coupling_mm_per_s": -3.06, "Vzz_1e21_V_per_m2": 6.98, "asymmetry": 0.47, "Vzz_axis": "along b"}}}, "ground_state": {"method": "r²SCAN", "program": "dft", "energy_above_hull_meV_per_atom": 0, "magnetic_order": "none"}, "notes_on_the_results": {"notes": ["By Löwdin's projections, Sb's valence shell holds 1.59 s and 4.30 p electrons, of which the p orbital along the axis of Vzz holds 1.42 electrons, and the two across it 1.44 each on average. These counts move charge from anions to cations, so they compare only between sites with like neighbours, and to about 0.03 electron. In our tests an imbalance of under 0.2 electron followed the gradient poorly. In a few test crystals an s electron was worth about −19 mm/s of shift, and a p electron +1.", "The remaining notes are on the crystal's structure and ground state.", "The ground state's band edges weren't searched for again with spin–orbit coupling, so its gap with that may be too wide.", "In r²SCAN, a gap as narrow as this crystal's is often half the real one, or less."]}, "run_times": {"this_property": ["r²SCAN single point with electric field gradients (24 atoms, 48 k-points): 75 s on 4 vCPUs (Intel Xeon).", "r²SCAN single point (24 atoms, 48 k-points): 2.0 min on 4 vCPUs (Intel Xeon).", "Together these used 13 vCPU-minutes."]}}